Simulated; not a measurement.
{"material": "amorphous Ga₂Ge₂O₇ on 4H-SiC", "family": "amorphous insulators on GaN and silicon carbide", "design": {"channel": "4H-SiC", "host": "Ge", "guest": "Ga", "share": 0.5, "nitrogen": 0}, "what": "one periodic stack of amorphous Ga₂Ge₂O₇ and 4H-SiC(0001), with two interfaces", "formula": "Ga20C120Ge20H24O82Si120", "method": "Quenched from the melt with the learned potential PET-MAD, and partly relaxed in r²SCAN with the channel's inner planes held. The barriers use this stack's line-up, HSE06 edges for the channel, and dielectric-dependent PBE0 edges for the vibrating glass. The channel is two mirrored halves, whose backs are capped with hydrogen and face each other across a gap.", "check_against_measurements": {"summary": "Barriers for holes were compared with 18 photoemission values from three groups, mostly of simple oxides on GaN. A change of insulator within one group's values was 0.63 eV off, against 1.03 eV for predicting no change, but among the metal oxides alone it was hardly better than predicting no change. Barriers for electrons failed the same check (1.6 eV off, no better than no change), and oxynitrides, the interface's own dipole and the other properties are unchecked.", "properties": {"barrier for holes": {"bar": "missed, with an error in a change of 0.63 eV, where 0.5 was allowed and predicting no change gives 1.03", "least_change_taken_as_resolved": "0.65 eV"}}, "failed": {"barrier for electrons": "an error in a change of 1.63 eV, against a bar of 0.50 and 1.60 for predicting no change"}}, "known_limit": "Against 12 measured cases on GaN and SiC, ten of this method's conduction edges were within about 0.8 eV, as often high as low. MgO's was about 3 eV too low, and that of an oxide of Al and Ti 1.5 eV too high. So a change in the barrier for electrons between insulators was no better than predicting none.", "caveats": ["By our own rule, a cell is partly crystallised if its cations' strongest Bragg peak is over half a perfect crystal's. Glassy ones have 0.15 to 0.4 of it, and some lie between.", "The hybrid's gaps of these glasses can miss those of real films by about 2 eV either way. Silica's is 9.9 eV against a measured 8.9 (Afanas'ev and Stesmans, 2000), and MgO's barriers on GaN are 2.3 eV for holes and 0.1 for electrons, against a measured 1.2 and 2.8 (Supardan and colleagues, 2019)."], "quench_ps": 13.8, "partly_crystallised": false, "strongest_bragg_peak_of_the_cations": 0.336, "barriers_ev": {"electrons": -0.23, "holes": 2.794}, "r2scan_gap_at_one_k_point_ev": 2.026, "largest_force_left_ev_angstrom": 0.112, "structure_from_learned_potential": {"lattice_angstrom": [[9.228, 5.328, 0.0], [-9.228, 5.328, 0.0], [0.0, 0.0, 45.683]], "sites_fractional": [["Si", 0.0021, 0.5028, 0.5992], ["Si", 0.1683, 0.8381, 0.599], ["Si", 0.004, 0.0044, 0.5991], ["Si", 0.1678, 0.342, 0.6001], ["Si", 0.3329, 0.6685, 0.5995], ["Si", 0.3363, 0.1756, 0.5984], ["Si", 0.5034, 0.5096, 0.6003], ["Si", 0.6687, 0.8412, 0.6005], ["Si", 0.4983, 0.9957, 0.6015], ["Si", 0.6672, 0.3373, 0.6022], ["Si", 0.8404, 0.6724, 0.6004], ["Si", 0.8392, 0.1718, 0.5996], ["C", 0.1677, 0.6705, 0.5856], ["C", 0.3368, 0.0049, 0.5868], ["C", 0.1682, 0.1735, 0.586], ["C", 0.3355, 0.5044, 0.5857], ["C", 0.5001, 0.8342, 0.586], ["C", 0.5052, 0.3413, 0.5865], ["C", 0.673, 0.6747, 0.5872], ["C", 0.8362, 0.0042, 0.5861], ["C", 0.6661, 0.1676, 0.5886], ["C", 0.8336, 0.5014, 0.587], ["C", 0.0031, 0.8375, 0.5854], ["C", 0.0011, 0.3376, 0.5851], ["Si", 0.1668, 0.6671, 0.5446], ["Si", 0.3342, 0.0006, 0.545], ["Si", 0.1667, 0.1682, 0.5448], ["Si", 0.3337, 0.5006, 0.5448], ["Si", 0.4999, 0.8332, 0.5449], ["Si", 0.5015, 0.3351, 0.5451], ["Si", 0.6679, 0.6683, 0.5454], ["Si", 0.8336, 0.0005, 0.5449], ["Si", 0.6661, 0.1668, 0.5458], ["Si", 0.8328, 0.4997, 0.5453], ["Si", 0.0002, 0.8337, 0.5445], ["Si", 0.0002, 0.334, 0.5445], ["C", 0.1667, 0.5, 0.5311], ["C", 0.3333, 0.8333, 0.5311], ["C", 0.1667, 1.0, 0.5311], ["C", 0.3333, 0.3333, 0.5311], ["C", 0.5, 0.6667, 0.5311], ["C", 0.5, 0.1667, 0.5311], ["C", 0.6667, 0.5, 0.5311], ["C", 0.8333, 0.8333, 0.5311], ["C", 0.6667, 1.0, 0.5311], ["C", 0.8333, 0.3333, 0.5311], ["C", 0.0, 0.6667, 0.5311], ["C", 0.0, 0.1667, 0.5311], ["Si", 0.1667, 0.5, 0.4896], ["Si", 0.3333, 0.8333, 0.4896], ["Si", 0.1667, 1.0, 0.4896], ["Si", 0.3333, 0.3333, 0.4896], ["Si", 0.5, 0.6667, 0.4896], ["Si", 0.5, 0.1667, 0.4896], ["Si", 0.6667, 0.5, 0.4896], ["Si", 0.8333, 0.8333, 0.4896], ["Si", 0.6667, 1.0, 0.4896], ["Si", 0.8333, 0.3333, 0.4896], ["Si", 0.0, 0.6667, 0.4896], ["Si", 0.0, 0.1667, 0.4896], ["C", 0.1667, 0.6667, 0.4758], ["C", 0.3333, 0.0, 0.4758], ["C", 0.1667, 0.1667, 0.4758], ["C", 0.3333, 0.5, 0.4758], ["C", 0.5, 0.8333, 0.4758], ["C", 0.5, 0.3333, 0.4758], ["C", 0.6667, 0.6667, 0.4758], ["C", 0.8333, 0.0, 0.4758], ["C", 0.6667, 0.1667, 0.4758], ["C", 0.8333, 0.5, 0.4758], ["C", 0.0, 0.8333, 0.4758], ["C", 0.0, 0.3333, 0.4758], ["Si", 0.1667, 0.6667, 0.4345], ["Si", 0.3333, 0.0, 0.4345], ["Si", 0.1667, 0.1667, 0.4345], ["Si", 0.3333, 0.5, 0.4345], ["Si", 0.5, 0.8333, 0.4345], ["Si", 0.5, 0.3333, 0.4345], ["Si", 0.6667, 0.6667, 0.4345], ["Si", 0.8333, 0.0, 0.4345], ["Si", 0.6667, 0.1667, 0.4345], ["Si", 0.8333, 0.5, 0.4345], ["Si", 0.0, 0.8333, 0.4345], ["Si", 0.0, 0.3333, 0.4345], ["C", 1.0, 0.5, 0.4209], ["C", 0.1667, 0.8333, 0.4209], ["C", 0.0, 0.0, 0.4209], ["C", 0.1667, 0.3333, 0.4209], ["C", 0.3333, 0.6667, 0.4209], ["C", 0.3333, 0.1667, 0.4209], ["C", 0.5, 0.5, 0.4209], ["C", 0.6667, 0.8333, 0.4209], ["C", 0.5, 1.0, 0.4209], ["C", 0.6667, 0.3333, 0.4209], ["C", 0.8333, 0.6667, 0.4209], ["C", 0.8333, 0.1667, 0.4209], ["Si", 1.0, 0.5, 0.3794], ["Si", 0.1667, 0.8333, 0.3794], ["Si", 0.0, 0.0, 0.3794], ["Si", 0.1667, 0.3333, 0.3794], ["Si", 0.3333, 0.6667, 0.3794], ["Si", 0.3333, 0.1667, 0.3794], ["Si", 0.5, 0.5, 0.3794], ["Si", 0.6667, 0.8333, 0.3794], ["Si", 0.5, 1.0, 0.3794], ["Si", 0.6667, 0.3333, 0.3794], ["Si", 0.8333, 0.6667, 0.3794], ["Si", 0.8333, 0.1667, 0.3794], ["C", 0.1667, 0.6667, 0.3656], ["C", 0.3333, 0.0, 0.3656], ["C", 0.1667, 0.1667, 0.3656], ["C", 0.3333, 0.5, 0.3656], ["C", 0.5, 0.8333, 0.3656], ["C", 0.5, 0.3333, 0.3656], ["C", 0.6667, 0.6667, 0.3656], ["C", 0.8333, 0.0, 0.3656], ["C", 0.6667, 0.1667, 0.3656], ["C", 0.8333, 0.5, 0.3656], ["C", 0.0, 0.8333, 0.3656], ["C", 0.0, 0.3333, 0.3656], ["H", 0.1667, 0.6667, 0.3422], ["H", 0.3333, 0.0, 0.3422], ["H", 0.1667, 0.1667, 0.3422], ["H", 0.3333, 0.5, 0.3422], ["H", 0.5, 0.8333, 0.3422], ["H", 0.5, 0.3333, 0.3422], ["H", 0.6667, 0.6667, 0.3422], ["H", 0.8333, 0.0, 0.3422], ["H", 0.6667, 0.1667, 0.3422], ["H", 0.8333, 0.5, 0.3422], ["H", 0.0, 0.8333, 0.3422], ["H", 0.0, 0.3333, 0.3422], ["Si", 0.9956, 0.5035, 0.9989], ["Si", 0.1626, 0.8324, 0.0006], ["Si", 0.9925, 0.998, 0.9995], ["Si", 0.1622, 0.3326, 0.9996], ["Si", 0.3309, 0.6678, 0.0006], ["Si", 0.3295, 0.1674, 0.0006], ["Si", 0.4942, 0.5003, 1.0], ["Si", 0.6622, 0.8318, 0.0006], ["Si", 0.4956, 0.0015, 0.0005], ["Si", 0.6592, 0.3281, 0.9992], ["Si", 0.8306, 0.6655, 0.0002], ["Si", 0.8329, 0.1676, 0.9988], ["C", 0.1644, 0.6669, 0.0139], ["C", 0.3291, 0.0004, 0.0141], ["C", 0.1614, 0.1651, 0.0133], ["C", 0.329, 0.5, 0.0137], ["C", 0.4972, 0.8346, 0.0138], ["C", 0.4963, 0.3346, 0.0137], ["C", 0.6632, 0.665, 0.0135], ["C", 0.8283, 0.9988, 0.0139], ["C", 0.6644, 0.1654, 0.0134], ["C", 0.8269, 0.4973, 0.0131], ["C", 0.9966, 0.833, 0.0137], ["C", 0.998, 0.3365, 0.0129], ["Si", 0.1662, 0.6663, 0.0551], ["Si", 0.3325, 0.0001, 0.0553], ["Si", 0.1655, 0.1662, 0.0548], ["Si", 0.3322, 0.4998, 0.0551], ["Si", 0.4999, 0.834, 0.0552], ["Si", 0.4997, 0.334, 0.055], ["Si", 0.6663, 0.6661, 0.0551], ["Si", 0.8324, 0.9999, 0.055], ["Si", 0.6667, 0.1665, 0.0548], ["Si", 0.832, 0.4991, 0.0547], ["Si", 0.9995, 0.8335, 0.055], ["Si", 0.9998, 0.3342, 0.0545], ["C", 0.1667, 0.5, 0.0688], ["C", 0.3333, 0.8333, 0.0688], ["C", 0.1667, 1.0, 0.0688], ["C", 0.3333, 0.3333, 0.0688], ["C", 0.5, 0.6667, 0.0688], ["C", 0.5, 0.1667, 0.0688], ["C", 0.6667, 0.5, 0.0688], ["C", 0.8333, 0.8333, 0.0688], ["C", 0.6667, 1.0, 0.0688], ["C", 0.8333, 0.3333, 0.0688], ["C", 0.0, 0.6667, 0.0688], ["C", 0.0, 0.1667, 0.0688], ["Si", 0.1667, 0.5, 0.1102], ["Si", 0.3333, 0.8333, 0.1102], ["Si", 0.1667, 1.0, 0.1102], ["Si", 0.3333, 0.3333, 0.1102], ["Si", 0.5, 0.6667, 0.1102], ["Si", 0.5, 0.1667, 0.1102], ["Si", 0.6667, 0.5, 0.1102], ["Si", 0.8333, 0.8333, 0.1102], ["Si", 0.6667, 1.0, 0.1102], ["Si", 0.8333, 0.3333, 0.1102], ["Si", 0.0, 0.6667, 0.1102], ["Si", 0.0, 0.1667, 0.1102], ["C", 0.1667, 0.6667, 0.124], ["C", 0.3333, 0.0, 0.124], ["C", 0.1667, 0.1667, 0.124], ["C", 0.3333, 0.5, 0.124], ["C", 0.5, 0.8333, 0.124], ["C", 0.5, 0.3333, 0.124], ["C", 0.6667, 0.6667, 0.124], ["C", 0.8333, 0.0, 0.124], ["C", 0.6667, 0.1667, 0.124], ["C", 0.8333, 0.5, 0.124], ["C", 0.0, 0.8333, 0.124], ["C", 0.0, 0.3333, 0.124], ["Si", 0.1667, 0.6667, 0.1654], ["Si", 0.3333, 0.0, 0.1654], ["Si", 0.1667, 0.1667, 0.1654], ["Si", 0.3333, 0.5, 0.1654], ["Si", 0.5, 0.8333, 0.1654], ["Si", 0.5, 0.3333, 0.1654], ["Si", 0.6667, 0.6667, 0.1654], ["Si", 0.8333, 0.0, 0.1654], ["Si", 0.6667, 0.1667, 0.1654], ["Si", 0.8333, 0.5, 0.1654], ["Si", 0.0, 0.8333, 0.1654], ["Si", 0.0, 0.3333, 0.1654], ["C", 1.0, 0.5, 0.179], ["C", 0.1667, 0.8333, 0.179], ["C", 0.0, 0.0, 0.179], ["C", 0.1667, 0.3333, 0.179], ["C", 0.3333, 0.6667, 0.179], ["C", 0.3333, 0.1667, 0.179], ["C", 0.5, 0.5, 0.179], ["C", 0.6667, 0.8333, 0.179], ["C", 0.5, 1.0, 0.179], ["C", 0.6667, 0.3333, 0.179], ["C", 0.8333, 0.6667, 0.179], ["C", 0.8333, 0.1667, 0.179], ["Si", 1.0, 0.5, 0.2205], ["Si", 0.1667, 0.8333, 0.2205], ["Si", 0.0, 0.0, 0.2205], ["Si", 0.1667, 0.3333, 0.2205], ["Si", 0.3333, 0.6667, 0.2205], ["Si", 0.3333, 0.1667, 0.2205], ["Si", 0.5, 0.5, 0.2205], ["Si", 0.6667, 0.8333, 0.2205], ["Si", 0.5, 1.0, 0.2205], ["Si", 0.6667, 0.3333, 0.2205], ["Si", 0.8333, 0.6667, 0.2205], ["Si", 0.8333, 0.1667, 0.2205], ["C", 0.1667, 0.6667, 0.2343], ["C", 0.3333, 0.0, 0.2343], ["C", 0.1667, 0.1667, 0.2343], ["C", 0.3333, 0.5, 0.2343], ["C", 0.5, 0.8333, 0.2343], ["C", 0.5, 0.3333, 0.2343], ["C", 0.6667, 0.6667, 0.2343], ["C", 0.8333, 0.0, 0.2343], ["C", 0.6667, 0.1667, 0.2343], ["C", 0.8333, 0.5, 0.2343], ["C", 0.0, 0.8333, 0.2343], ["C", 0.0, 0.3333, 0.2343], ["H", 0.1667, 0.6667, 0.2577], ["H", 0.3333, 0.0, 0.2577], ["H", 0.1667, 0.1667, 0.2577], ["H", 0.3333, 0.5, 0.2577], ["H", 0.5, 0.8333, 0.2577], ["H", 0.5, 0.3333, 0.2577], ["H", 0.6667, 0.6667, 0.2577], ["H", 0.8333, 0.0, 0.2577], ["H", 0.6667, 0.1667, 0.2577], ["H", 0.8333, 0.5, 0.2577], ["H", 0.0, 0.8333, 0.2577], ["H", 0.0, 0.3333, 0.2577], ["O", 0.038, 0.7223, 0.7525], ["O", 0.4007, 0.2976, 0.7784], ["Ga", 0.2597, 0.0148, 0.8367], ["Ga", 0.4899, 0.0624, 0.7123], ["O", 0.6454, 0.1494, 0.9187], ["O", 0.1856, 0.1633, 0.6838], ["O", 0.6257, 0.9601, 0.8721], ["O", 0.4412, 0.1572, 0.8429], ["Ge", 0.3117, 0.6003, 0.7566], ["Ga", 0.1609, 0.5169, 0.9046], ["O", 0.4768, 0.6467, 0.7427], ["O", 0.2462, 0.4567, 0.7811], ["O", 0.1357, 0.5421, 0.8657], ["O", 0.1607, 0.5386, 0.7331], ["O", 0.4837, 0.3184, 0.9207], ["Ge", 0.4867, 0.6627, 0.9402], ["O", 0.9911, 0.524, 0.9637], ["O", 0.6687, 0.8635, 0.636], ["Ge", 0.0841, 0.6425, 0.8445], ["O", 0.75, 0.7821, 0.8468], ["Ga", 0.8257, 0.8344, 0.9401], ["O", 0.9843, 0.8198, 0.9206], ["Ga", 0.6112, 0.3113, 0.8527], ["O", 0.1528, 0.6813, 0.9195], ["O", 0.4756, 0.0031, 0.9644], ["O", 0.8562, 0.1829, 0.6349], ["Ge", 0.9856, 0.6809, 0.6629], ["O", 0.3847, 0.0705, 0.6795], ["O", 0.5831, 0.8974, 0.8145], ["O", 0.0106, 0.5082, 0.6354], ["O", 0.6466, 0.6717, 0.9203], ["O", 0.6927, 0.4533, 0.8211], ["O", 0.6473, 0.2758, 0.7035], ["Ge", 0.8718, 0.1657, 0.6718], ["O", 0.7435, 0.9659, 0.7393], ["Ge", 0.8439, 0.539, 0.7971], ["O", 0.1636, 0.3639, 0.6352], ["Ge", 0.0546, 0.3585, 0.7231], ["Ga", 0.3997, 0.8634, 0.8092], ["O", 0.9512, 0.6827, 0.8561], ["Ga", 0.821, 0.333, 0.9046], ["O", 0.4795, 0.9601, 0.6376], ["Ge", 0.6772, 0.3981, 0.6748], ["O", 0.2505, 0.8171, 0.8372], ["O", 0.0094, 0.0058, 0.6343], ["O", 0.7635, 0.3058, 0.8674], ["Ga", 0.9579, 0.8541, 0.8499], ["O", 0.3218, 0.6652, 0.6357], ["Ga", 0.7405, 0.3103, 0.7409], ["O", 0.4883, 0.8264, 0.9216], ["O", 0.0713, 0.9722, 0.8176], ["O", 0.3371, 0.0111, 0.9205], ["Ga", 0.316, 0.3288, 0.938], ["O", 0.4675, 0.5387, 0.82], ["O", 0.086, 0.2181, 0.7329], ["Ga", 0.3193, 0.8373, 0.94], ["Ga", 0.157, 0.0006, 0.9103], ["Ga", 0.4151, 0.1452, 0.7678], ["O", 0.4369, 0.8756, 0.6922], ["Ga", 0.6495, 0.7779, 0.7267], ["O", 0.316, 0.0115, 0.7362], ["Ge", 0.582, 0.8962, 0.6662], ["O", 0.1513, 0.1695, 0.9194], ["O", 0.4747, 0.5042, 0.9636], ["O", 0.6637, 0.3343, 0.6388], ["O", 0.8288, 0.5105, 0.9173], ["O", 0.6526, 0.8104, 0.9645], ["Ga", 0.2203, 0.8522, 0.7595], ["Ge", 0.9866, 0.66, 0.9396], ["Ge", 0.9247, 0.0747, 0.7498], ["O", 0.3377, 0.1902, 0.6333], ["O", 0.5115, 0.5281, 0.6351], ["Ge", 0.3538, 0.2113, 0.6704], ["O", 0.1339, 0.9782, 0.8702], ["Ge", 0.0297, 0.1171, 0.8151], ["O", 0.6389, 0.3059, 0.9639], ["O", 0.8815, 0.2668, 0.7383], ["O", 0.3197, 0.7569, 0.7739], ["Ge", 0.0361, 0.9998, 0.6715], ["O", 0.8419, 0.677, 0.964], ["O", 0.2842, 0.5064, 0.6837], ["O", 0.1643, 0.8409, 0.635], ["O", 0.9022, 0.0301, 0.6859], ["O", 0.1443, 0.6722, 0.676], ["O", 0.601, 0.4697, 0.8711], ["O", 0.8431, 0.5413, 0.6848], ["O", 0.7816, 0.4598, 0.7635], ["Ge", 0.9018, 0.7677, 0.7556], ["O", 0.1591, 0.8212, 0.9646], ["Ge", 0.6515, 0.9873, 0.9098], ["O", 0.3471, 0.6833, 0.9643], ["Ga", 0.4637, 0.5603, 0.6708], ["O", 0.9734, 0.9937, 0.9638], ["O", 0.6882, 0.0726, 0.6821], ["Ge", 0.1667, 0.5147, 0.6568], ["O", 0.327, 0.9861, 0.7941], ["O", 0.8469, 0.1717, 0.9639], ["O", 0.3404, 0.178, 0.9645], ["O", 0.9327, 0.1335, 0.7867], ["O", 0.4985, 0.3888, 0.6817], ["Ga", 0.6346, 0.5808, 0.8375], ["Ga", 0.3026, 0.8676, 0.6636], ["O", 0.1982, 0.2635, 0.8244], ["Ge", 0.3392, 0.3882, 0.8008], ["O", 0.5736, 0.1425, 0.7511], ["Ga", 0.9887, 0.1774, 0.9386], ["O", 0.8436, 0.7049, 0.7927], ["O", 0.9973, 0.9576, 0.7547], ["O", 0.8961, 0.0595, 0.8435], ["O", 0.8181, 0.9951, 0.9184], ["O", 0.0304, 0.8434, 0.6837], ["O", 0.0066, 0.5548, 0.8105], ["O", 0.3328, 0.5138, 0.9185], ["O", 0.9936, 0.3373, 0.9141], ["O", 0.9994, 0.3445, 0.6844], ["Ga", 0.6469, 0.5008, 0.91], ["O", 0.8602, 0.6759, 0.6359], ["Ge", 0.7078, 0.9302, 0.8422], ["Ge", 0.4902, 0.1683, 0.9415], ["O", 0.163, 0.3223, 0.9636], ["O", 0.7633, 0.6972, 0.7305], ["O", 0.5912, 0.747, 0.6859]]}, "structure_after_r2scan": {"lattice_angstrom": [[9.228, 5.328, 0.0], [-9.228, 5.328, 0.0], [0.0, 0.0, 45.683]], "sites_fractional": [["Si", 0.0017, 0.5008, 0.5991], ["Si", 0.168, 0.8356, 0.5988], ["Si", 0.004, 0.002, 0.5991], ["Si", 0.1678, 0.3398, 0.6], ["Si", 0.3333, 0.6668, 0.5992], ["Si", 0.3366, 0.1721, 0.5986], ["Si", 0.5028, 0.5061, 0.6002], ["Si", 0.6687, 0.8377, 0.6002], ["Si", 0.4989, 0.9939, 0.6013], ["Si", 0.6673, 0.3348, 0.6017], ["Si", 0.84, 0.6697, 0.6003], ["Si", 0.8384, 0.1693, 0.5999], ["C", 0.1677, 0.6684, 0.5856], ["C", 0.3366, 0.0024, 0.5867], ["C", 0.1687, 0.1713, 0.5863], ["C", 0.3355, 0.5025, 0.5857], ["C", 0.5007, 0.8323, 0.5859], ["C", 0.5044, 0.3384, 0.5866], ["C", 0.6722, 0.6715, 0.5872], ["C", 0.8361, 0.0022, 0.5863], ["C", 0.6665, 0.1658, 0.5884], ["C", 0.8336, 0.4995, 0.5869], ["C", 0.0028, 0.8356, 0.5855], ["C", 0.0005, 0.3351, 0.5854], ["Si", 0.1667, 0.6667, 0.5445], ["Si", 0.3342, 0.0001, 0.545], ["Si", 0.1668, 0.1679, 0.5449], ["Si", 0.3337, 0.5003, 0.5448], ["Si", 0.5, 0.8328, 0.5448], ["Si", 0.5013, 0.3346, 0.5451], ["Si", 0.6679, 0.6677, 0.5453], ["Si", 0.8337, 0.0002, 0.5449], ["Si", 0.6662, 0.1663, 0.5457], ["Si", 0.8329, 0.4993, 0.5451], ["Si", 0.0002, 0.8335, 0.5445], ["Si", 1.0, 0.3335, 0.5446], ["C", 0.1667, 0.5, 0.5311], ["C", 0.3333, 0.8333, 0.5311], ["C", 0.1667, 1.0, 0.5311], ["C", 0.3333, 0.3333, 0.5311], ["C", 0.5, 0.6667, 0.5311], ["C", 0.5, 0.1667, 0.5311], ["C", 0.6667, 0.5, 0.5311], ["C", 0.8333, 0.8333, 0.5311], ["C", 0.6667, 1.0, 0.5311], ["C", 0.8333, 0.3333, 0.5311], ["C", 0.0, 0.6667, 0.5311], ["C", 0.0, 0.1667, 0.5311], ["Si", 0.1667, 0.5, 0.4896], ["Si", 0.3333, 0.8333, 0.4896], ["Si", 0.1667, 1.0, 0.4896], ["Si", 0.3333, 0.3333, 0.4896], ["Si", 0.5, 0.6667, 0.4896], ["Si", 0.5, 0.1667, 0.4896], ["Si", 0.6667, 0.5, 0.4896], ["Si", 0.8333, 0.8333, 0.4896], ["Si", 0.6667, 1.0, 0.4896], ["Si", 0.8333, 0.3333, 0.4896], ["Si", 0.0, 0.6667, 0.4896], ["Si", 0.0, 0.1667, 0.4896], ["C", 0.1667, 0.6667, 0.4758], ["C", 0.3333, 0.0, 0.4758], ["C", 0.1667, 0.1667, 0.4758], ["C", 0.3333, 0.5, 0.4758], ["C", 0.5, 0.8333, 0.4758], ["C", 0.5, 0.3333, 0.4758], ["C", 0.6667, 0.6667, 0.4758], ["C", 0.8333, 0.0, 0.4758], ["C", 0.6667, 0.1667, 0.4758], ["C", 0.8333, 0.5, 0.4758], ["C", 0.0, 0.8333, 0.4758], ["C", 0.0, 0.3333, 0.4758], ["Si", 0.1667, 0.6667, 0.4345], ["Si", 0.3333, 0.0, 0.4345], ["Si", 0.1667, 0.1667, 0.4345], ["Si", 0.3333, 0.5, 0.4345], ["Si", 0.5, 0.8333, 0.4345], ["Si", 0.5, 0.3333, 0.4345], ["Si", 0.6667, 0.6667, 0.4345], ["Si", 0.8333, 0.0, 0.4345], ["Si", 0.6667, 0.1667, 0.4345], ["Si", 0.8333, 0.5, 0.4345], ["Si", 0.0, 0.8333, 0.4345], ["Si", 0.0, 0.3333, 0.4345], ["C", 1.0, 0.5, 0.4209], ["C", 0.1667, 0.8333, 0.4209], ["C", 0.0, 0.0, 0.4209], ["C", 0.1667, 0.3333, 0.4209], ["C", 0.3333, 0.6667, 0.4209], ["C", 0.3333, 0.1667, 0.4209], ["C", 0.5, 0.5, 0.4209], ["C", 0.6667, 0.8333, 0.4209], ["C", 0.5, 1.0, 0.4209], ["C", 0.6667, 0.3333, 0.4209], ["C", 0.8333, 0.6667, 0.4209], ["C", 0.8333, 0.1667, 0.4209], ["Si", 1.0, 0.5, 0.3794], ["Si", 0.1667, 0.8333, 0.3794], ["Si", 0.0, 0.0, 0.3794], ["Si", 0.1667, 0.3333, 0.3794], ["Si", 0.3333, 0.6667, 0.3794], ["Si", 0.3333, 0.1667, 0.3794], ["Si", 0.5, 0.5, 0.3794], ["Si", 0.6667, 0.8333, 0.3794], ["Si", 0.5, 1.0, 0.3794], ["Si", 0.6667, 0.3333, 0.3794], ["Si", 0.8333, 0.6667, 0.3794], ["Si", 0.8333, 0.1667, 0.3794], ["C", 0.1667, 0.6667, 0.3656], ["C", 0.3333, 0.0, 0.3656], ["C", 0.1667, 0.1667, 0.3656], ["C", 0.3333, 0.5, 0.3656], ["C", 0.5, 0.8333, 0.3656], ["C", 0.5, 0.3333, 0.3656], ["C", 0.6667, 0.6667, 0.3656], ["C", 0.8333, 0.0, 0.3656], ["C", 0.6667, 0.1667, 0.3656], ["C", 0.8333, 0.5, 0.3656], ["C", 0.0, 0.8333, 0.3656], ["C", 0.0, 0.3333, 0.3656], ["H", 0.1667, 0.6667, 0.3422], ["H", 0.3333, 0.0, 0.3422], ["H", 0.1667, 0.1667, 0.3422], ["H", 0.3333, 0.5, 0.3422], ["H", 0.5, 0.8333, 0.3422], ["H", 0.5, 0.3333, 0.3422], ["H", 0.6667, 0.6667, 0.3422], ["H", 0.8333, 0.0, 0.3422], ["H", 0.6667, 0.1667, 0.3422], ["H", 0.8333, 0.5, 0.3422], ["H", 0.0, 0.8333, 0.3422], ["H", 0.0, 0.3333, 0.3422], ["Si", 0.9966, 0.5005, 0.9991], ["Si", 0.1634, 0.8297, 0.0005], ["Si", 0.9937, 0.9955, 0.9997], ["Si", 0.1634, 0.33, 0.9997], ["Si", 0.3319, 0.6654, 0.0006], ["Si", 0.3305, 0.1648, 0.0008], ["Si", 0.4953, 0.4975, 0.0003], ["Si", 0.6631, 0.829, 0.0005], ["Si", 0.4966, 0.9986, 0.0007], ["Si", 0.6604, 0.3255, 0.9992], ["Si", 0.8317, 0.6633, 0.0003], ["Si", 0.8336, 0.1649, 0.9988], ["C", 0.1653, 0.6646, 0.0138], ["C", 0.3298, 0.9979, 0.014], ["C", 0.1625, 0.1628, 0.0134], ["C", 0.3298, 0.4978, 0.0137], ["C", 0.4983, 0.8323, 0.0137], ["C", 0.4974, 0.3322, 0.0137], ["C", 0.6643, 0.663, 0.0135], ["C", 0.8291, 0.9965, 0.0138], ["C", 0.6655, 0.1632, 0.0134], ["C", 0.8278, 0.4951, 0.0131], ["C", 0.9977, 0.8309, 0.0137], ["C", 0.9989, 0.3339, 0.0128], ["Si", 0.1665, 0.6659, 0.0551], ["Si", 0.3324, 0.9995, 0.0552], ["Si", 0.1657, 0.1656, 0.0549], ["Si", 0.3322, 0.4994, 0.0551], ["Si", 0.5001, 0.8337, 0.0552], ["Si", 0.4999, 0.3336, 0.055], ["Si", 0.6664, 0.6657, 0.0551], ["Si", 0.8323, 0.9993, 0.0549], ["Si", 0.6669, 0.166, 0.0548], ["Si", 0.8319, 0.4986, 0.0547], ["Si", 0.9998, 0.8332, 0.0551], ["Si", 0.9999, 0.3338, 0.0545], ["C", 0.1667, 0.5, 0.0688], ["C", 0.3333, 0.8333, 0.0688], ["C", 0.1667, 1.0, 0.0688], ["C", 0.3333, 0.3333, 0.0688], ["C", 0.5, 0.6667, 0.0688], ["C", 0.5, 0.1667, 0.0688], ["C", 0.6667, 0.5, 0.0688], ["C", 0.8333, 0.8333, 0.0688], ["C", 0.6667, 1.0, 0.0688], ["C", 0.8333, 0.3333, 0.0688], ["C", 0.0, 0.6667, 0.0688], ["C", 0.0, 0.1667, 0.0688], ["Si", 0.1667, 0.5, 0.1102], ["Si", 0.3333, 0.8333, 0.1102], ["Si", 0.1667, 1.0, 0.1102], ["Si", 0.3333, 0.3333, 0.1102], ["Si", 0.5, 0.6667, 0.1102], ["Si", 0.5, 0.1667, 0.1102], ["Si", 0.6667, 0.5, 0.1102], ["Si", 0.8333, 0.8333, 0.1102], ["Si", 0.6667, 1.0, 0.1102], ["Si", 0.8333, 0.3333, 0.1102], ["Si", 0.0, 0.6667, 0.1102], ["Si", 0.0, 0.1667, 0.1102], ["C", 0.1667, 0.6667, 0.124], ["C", 0.3333, 0.0, 0.124], ["C", 0.1667, 0.1667, 0.124], ["C", 0.3333, 0.5, 0.124], ["C", 0.5, 0.8333, 0.124], ["C", 0.5, 0.3333, 0.124], ["C", 0.6667, 0.6667, 0.124], ["C", 0.8333, 0.0, 0.124], ["C", 0.6667, 0.1667, 0.124], ["C", 0.8333, 0.5, 0.124], ["C", 0.0, 0.8333, 0.124], ["C", 0.0, 0.3333, 0.124], ["Si", 0.1667, 0.6667, 0.1654], ["Si", 0.3333, 0.0, 0.1654], ["Si", 0.1667, 0.1667, 0.1654], ["Si", 0.3333, 0.5, 0.1654], ["Si", 0.5, 0.8333, 0.1654], ["Si", 0.5, 0.3333, 0.1654], ["Si", 0.6667, 0.6667, 0.1654], ["Si", 0.8333, 0.0, 0.1654], ["Si", 0.6667, 0.1667, 0.1654], ["Si", 0.8333, 0.5, 0.1654], ["Si", 0.0, 0.8333, 0.1654], ["Si", 0.0, 0.3333, 0.1654], ["C", 1.0, 0.5, 0.179], ["C", 0.1667, 0.8333, 0.179], ["C", 0.0, 0.0, 0.179], ["C", 0.1667, 0.3333, 0.179], ["C", 0.3333, 0.6667, 0.179], ["C", 0.3333, 0.1667, 0.179], ["C", 0.5, 0.5, 0.179], ["C", 0.6667, 0.8333, 0.179], ["C", 0.5, 1.0, 0.179], ["C", 0.6667, 0.3333, 0.179], ["C", 0.8333, 0.6667, 0.179], ["C", 0.8333, 0.1667, 0.179], ["Si", 1.0, 0.5, 0.2205], ["Si", 0.1667, 0.8333, 0.2205], ["Si", 0.0, 0.0, 0.2205], ["Si", 0.1667, 0.3333, 0.2205], ["Si", 0.3333, 0.6667, 0.2205], ["Si", 0.3333, 0.1667, 0.2205], ["Si", 0.5, 0.5, 0.2205], ["Si", 0.6667, 0.8333, 0.2205], ["Si", 0.5, 1.0, 0.2205], ["Si", 0.6667, 0.3333, 0.2205], ["Si", 0.8333, 0.6667, 0.2205], ["Si", 0.8333, 0.1667, 0.2205], ["C", 0.1667, 0.6667, 0.2343], ["C", 0.3333, 0.0, 0.2343], ["C", 0.1667, 0.1667, 0.2343], ["C", 0.3333, 0.5, 0.2343], ["C", 0.5, 0.8333, 0.2343], ["C", 0.5, 0.3333, 0.2343], ["C", 0.6667, 0.6667, 0.2343], ["C", 0.8333, 0.0, 0.2343], ["C", 0.6667, 0.1667, 0.2343], ["C", 0.8333, 0.5, 0.2343], ["C", 0.0, 0.8333, 0.2343], ["C", 0.0, 0.3333, 0.2343], ["H", 0.1667, 0.6667, 0.2577], ["H", 0.3333, 0.0, 0.2577], ["H", 0.1667, 0.1667, 0.2577], ["H", 0.3333, 0.5, 0.2577], ["H", 0.5, 0.8333, 0.2577], ["H", 0.5, 0.3333, 0.2577], ["H", 0.6667, 0.6667, 0.2577], ["H", 0.8333, 0.0, 0.2577], ["H", 0.6667, 0.1667, 0.2577], ["H", 0.8333, 0.5, 0.2577], ["H", 0.0, 0.8333, 0.2577], ["H", 0.0, 0.3333, 0.2577], ["O", 0.0458, 0.7044, 0.7544], ["O", 0.4172, 0.2775, 0.7773], ["Ga", 0.2704, 0.996, 0.8383], ["Ga", 0.4973, 0.0447, 0.7111], ["O", 0.6472, 0.1407, 0.9186], ["O", 0.1896, 0.1545, 0.6834], ["O", 0.6388, 0.9516, 0.8718], ["O", 0.4544, 0.137, 0.8426], ["Ge", 0.3189, 0.5762, 0.7573], ["Ga", 0.1659, 0.5083, 0.906], ["O", 0.4818, 0.6265, 0.7418], ["O", 0.2572, 0.4301, 0.7809], ["O", 0.1461, 0.529, 0.8666], ["O", 0.1654, 0.5169, 0.7346], ["O", 0.4856, 0.3107, 0.9207], ["Ge", 0.4908, 0.657, 0.9405], ["O", 0.9932, 0.5191, 0.9639], ["O", 0.6691, 0.8543, 0.6359], ["Ge", 0.0926, 0.6266, 0.8453], ["O", 0.7555, 0.7597, 0.8483], ["Ga", 0.8281, 0.8273, 0.9404], ["O", 0.9872, 0.814, 0.9204], ["Ga", 0.6212, 0.2929, 0.8538], ["O", 0.156, 0.674, 0.9196], ["O", 0.4772, 0.9979, 0.9644], ["O", 0.85, 0.1773, 0.6355], ["Ge", 0.9889, 0.6742, 0.6617], ["O", 0.3868, 0.0583, 0.6804], ["O", 0.5919, 0.8723, 0.8153], ["O", 0.0107, 0.5068, 0.6356], ["O", 0.6491, 0.6632, 0.9201], ["O", 0.7049, 0.4325, 0.8217], ["O", 0.6578, 0.2684, 0.7025], ["Ge", 0.8716, 0.1557, 0.672], ["O", 0.7488, 0.9447, 0.7407], ["Ge", 0.855, 0.5194, 0.7974], ["O", 0.1629, 0.3614, 0.6352], ["Ge", 0.0607, 0.3393, 0.7228], ["Ga", 0.4103, 0.8435, 0.8103], ["O", 0.9603, 0.6681, 0.8563], ["Ga", 0.8264, 0.3253, 0.9066], ["O", 0.4822, 0.9575, 0.6373], ["Ge", 0.6829, 0.3916, 0.6744], ["O", 0.2608, 0.8004, 0.838], ["O", 0.0085, 0.0027, 0.6344], ["O", 0.7768, 0.2957, 0.8688], ["Ga", 0.9669, 0.84, 0.8511], ["O", 0.3226, 0.6644, 0.6357], ["Ga", 0.7492, 0.2947, 0.7395], ["O", 0.4919, 0.8195, 0.9211], ["O", 0.0833, 0.947, 0.8177], ["O", 0.3401, 0.0043, 0.9206], ["Ga", 0.3189, 0.3221, 0.9385], ["O", 0.4795, 0.5144, 0.8193], ["O", 0.0927, 0.1998, 0.7331], ["Ga", 0.3224, 0.8303, 0.9403], ["Ga", 0.161, 0.9941, 0.911], ["Ga", 0.4254, 0.1207, 0.7673], ["O", 0.4374, 0.8575, 0.6909], ["Ga", 0.6575, 0.7593, 0.7268], ["O", 0.324, 0.984, 0.7366], ["Ge", 0.585, 0.8817, 0.6665], ["O", 0.1549, 0.1626, 0.9194], ["O", 0.4772, 0.4995, 0.9638], ["O", 0.6639, 0.3294, 0.6383], ["O", 0.8328, 0.5041, 0.9178], ["O", 0.6542, 0.8051, 0.9642], ["Ga", 0.23, 0.8287, 0.7609], ["Ge", 0.9908, 0.6558, 0.94], ["Ge", 0.9307, 0.0576, 0.7502], ["O", 0.3396, 0.1795, 0.6337], ["O", 0.5083, 0.5193, 0.6353], ["Ge", 0.3583, 0.1998, 0.6706], ["O", 0.1435, 0.9654, 0.8709], ["Ge", 0.0425, 0.0918, 0.8143], ["O", 0.6405, 0.3005, 0.9638], ["O", 0.8868, 0.2445, 0.738], ["O", 0.3267, 0.7308, 0.7755], ["Ge", 0.0384, 0.9914, 0.6712], ["O", 0.8445, 0.6738, 0.9639], ["O", 0.2856, 0.4997, 0.6836], ["O", 0.1632, 0.834, 0.6351], ["O", 0.9055, 0.0225, 0.6861], ["O", 0.1471, 0.6652, 0.6761], ["O", 0.6092, 0.4524, 0.8713], ["O", 0.8475, 0.5357, 0.6841], ["O", 0.795, 0.4387, 0.764], ["Ge", 0.9104, 0.7512, 0.7568], ["O", 0.16, 0.816, 0.9643], ["Ge", 0.6558, 0.98, 0.9098], ["O", 0.3495, 0.6796, 0.9641], ["Ga", 0.4643, 0.5473, 0.6714], ["O", 0.9758, 0.9896, 0.9638], ["O", 0.6881, 0.0562, 0.6834], ["Ge", 0.1696, 0.5121, 0.6566], ["O", 0.3415, 0.9654, 0.7942], ["O", 0.848, 0.1664, 0.9638], ["O", 0.3419, 0.1732, 0.9646], ["O", 0.9434, 0.1155, 0.7874], ["O", 0.5018, 0.3783, 0.6819], ["Ga", 0.6467, 0.5609, 0.8374], ["Ga", 0.3075, 0.8563, 0.6618], ["O", 0.2134, 0.2349, 0.8236], ["Ge", 0.3531, 0.3636, 0.8003], ["O", 0.5838, 0.1249, 0.7492], ["Ga", 0.9924, 0.1694, 0.9396], ["O", 0.8486, 0.683, 0.7935], ["O", 0.0045, 0.9409, 0.7557], ["O", 0.9098, 0.0295, 0.8435], ["O", 0.822, 0.9875, 0.9186], ["O", 0.0282, 0.8335, 0.6834], ["O", 0.0185, 0.539, 0.8112], ["O", 0.3373, 0.5074, 0.9189], ["O", 0.9991, 0.3297, 0.9153], ["O", 0.0013, 0.3329, 0.6849], ["Ga", 0.6502, 0.4919, 0.9104], ["O", 0.8603, 0.6715, 0.6358], ["Ge", 0.7174, 0.9086, 0.8433], ["Ge", 0.4913, 0.1612, 0.942], ["O", 0.1656, 0.3172, 0.9637], ["O", 0.7707, 0.6784, 0.7319], ["O", 0.5985, 0.7339, 0.6862]]}, "definitions": "The barrier for holes is the channel's valence edge less the insulator's, and that for electrons is the insulator's conduction edge less the channel's. By our own rule, the glass's valence edge passes over one filled level for every 20 anions, which in oxides usually puts it 0.2 to 0.7 eV under the highest, and with nitrogen can put it further. Its conduction edge passes over up to as many empty levels that are spread over fewer than ten atoms.", "run_times": ["r²SCAN and HSE06 on the channel's crystal (8 atoms): 8 s on 16 vCPUs (Intel Xeon).", "melt, quench and vibrations of the glass with PET-MAD, 6 runs (121 atoms): 2,580 to 3,208 s each on 4 vCPUs (AMD EPYC).", "r²SCAN relaxation of the glass in the DFT code, 6 runs (121 atoms): 182 to 1,149 s each on 16 vCPUs (AMD EPYC, Intel Xeon).", "levels of the glass in the DFT code, once with HSE06 and twice with dielectric-dependent PBE0, 6 runs (121 atoms): 630 to 1,525 s each on 16 vCPUs (AMD EPYC, Intel Xeon).", "melt and quench of the insulator on the channel with PET-MAD, 10 runs (290 atoms): 1,014 to 2,062 s each on 16 vCPUs (AMD EPYC, Intel Xeon).", "r²SCAN relaxation of the stack in the DFT code, 10 runs (386 atoms): 185 to 809 s each on 16 vCPUs (Intel Xeon)."]}